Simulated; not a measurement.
{"film": "amorphous Ga–Zn oxide (Ga:Zn = 2:1)", "defect": "one or two trapped holes", "series": "Trapped holes in amorphous Ga–Zn oxide (Ga:Zn = 2:1), from site to site", "method": "Plane-wave PAW DFT in our DFT code, at the one k-point (¼, ¼, ¼) and at the film's own fixed lattice. r²SCAN found the structures, with the middle of a smooth cutoff at 330 eV in the searches and then at 540 eV. HSE06, DD-PBE0 and HISS are single points at those structures, at 510 eV. DD-PBE0 has 1/ε∞ = 0.313 of exact exchange, by the film's calculated ε∞, and HISS is a double range-separated hybrid. An even number of electrons was relaxed without spin, and then tested for a lower magnetic state in r²SCAN, but not in the hybrids. \"HSE06, relaxed\" is no single point, but has each structure converged again in HSE06. At each charge DFT relaxed starting structures about the site. Where a first round of those gave a form of the wanted sort, with an even number of electrons, a learned potential proposed more. The lowest form of that sort was taken, which needn't be the lowest in the cell. Where hops were searched, it then settled, step by step, into any lower minimum that it reaches with its charge kept, either over less than 0.2 eV or, if that minimum is no hop away, by a way no higher than its lowest hop. The film wasn't annealed about it. No atom comes or goes, and charge 0 is the perfect film. At +2 two O are bonded, as a peroxide. The first starts lay within about 3.5 Å of the chosen O, and were followed wherever they relaxed to. At +1 one hole is trapped, within 4.2 Å of the chosen O, and may lie on other atoms. A single hole counts as trapped if two atoms have at least 0.45 of its spin in r²SCAN, by Hirshfeld's moments. r²SCAN tends to spread a hole, and to distort the film too little about it. It may find none where a hybrid would, and the hybrids' single points may bind one too weakly. That, or a missed form, would make the correlation energy U too low. So a hole was also relaxed in HSE06 directly, with the metals pushed back from one O near the defect, and the spin set there. It began from r²SCAN's lowest minimum, or from the form with no hole, and r²SCAN's starts may include its result. In \"HSE06, relaxed\", levels and comparisons between sites take the lower of the two forms, unless that hole went over 4.2 Å away. Where it's over 0.1 eV the lower, those comparisons leave out the other methods' values that involve this charge, as a film's means always do. They leave out those values in every method where HSE06's hole didn't stay at the defect, and r²SCAN's lies over 0.2 eV above one that spread or went elsewhere. A formation energy has the Fermi level at the same method's conduction edge and has Kumagai and Oba's correction for a charge's images. A level (q/q′) is the Fermi level at which those charges' lowest forms tie. Unless they say otherwise, levels are counted from the same method's conduction edge in the perfect cell, with its atoms at rest, so a positive one is in the band. The valence edge is that cell's highest filled level, and a level under it means that the holes would rather be in the band. Two charges' forms may lie at different places, and what is calculated from both then includes the energy of that move. The edges are from a 2×2×2 mesh through Γ. Electrons that spread over more than a quarter of the atoms are the band's, and give no value. Atoms' charges and spins, lengths and harmonic wavenumbers are r²SCAN's, the last with all but the defect's own atoms held. A free energy adds the ideal gases, those atoms' modes and an O₂'s spin states, less the chosen O's three modes for each O of the film that those atoms include or replace, and no other change in the film's vibrations or edges. To see whether the glass itself had relaxed, each of r²SCAN's forms was undone and relaxed, which can miss a gain. A form one hop away wasn't, and may include one. It's the end of a hop that was recorded, and others may end lower. In, Ga and Zn count as bonded to O, F or N within 2.65, 2.35 and 2.5 Å, and to Cl within 0.35 more. Two anions are bonded within 2.1 Å, or 2.3 with Cl. A metal's count of O leaves out an added O₂. Its bond to O is broken or made if it passes that length by 0.15 Å on both sides. Coordinates are in Å from the middle of the defect's anions, or from the O that has most of a lone hole, as are a form's distances to the chosen site and to other forms. The film's change leaves out any atom that is added or taken out, with its bonds.", "film's_making": "The film is modelled by 8 cubic, periodic and stoichiometric cells of 168 atoms, with no surface and no hydrogen of their own. A learned potential cooled each from a melt, at 10 K/ps from 1,900 to 700 K, at no pressure. r²SCAN relaxed the cells to zero pressure, though a cube keeps a shear stress of about 1 GPa, and aged them: it put a vacancy (neutral, and +2) or a proton at each O, or a hydride beside each metal atom, relaxed, undid that and relaxed again, and kept any form that was over 0.04 eV lower with no O–O or metal–metal bond. A wider search can still find lower ones. A sputtered or ALD film isn't made so, and its structure may differ.", "known_errors": "At 30 sites of ten such defects in three compositions, r²SCAN's search was repeated with up to twice the starts and other random shakes. Of their 55 forms, 51 kept their energy within 0.05 eV. The other four differed by 0.3 to 0.5 eV (20 to 35% of r²SCAN's mean gap), two each way, so a search can miss a lower form. In cells four times as large, relaxed again in r²SCAN at the lower cutoff and with no new search, 55 formation energies moved by 0.13 eV, and 39 levels by 0.12 (root mean squares; both about 9% of that gap). Those of charged added O, of two holes and of two trapped electrons moved by up to 0.5. One lone hole spread further there. At the same structures, 16 r²SCAN levels differed in VASP by 0.04 eV, and 47 formation energies by 0.08 (root mean squares; 3 and 6% of that gap). From each method's conduction edge, 27 two-electron levels of added O, and of N, F or Cl in an O's place, lay on average 0.60 eV higher in r²SCAN than in the RPA with G₀W₀'s edge, and 0.42 higher in HSE06 (20 and 14% of G₀W₀'s gap). DD-PBE0's and HISS's differed from the RPA's by 2 and 4% of it (root mean squares).", "lab_check": "No energy or level of this defect in an amorphous film was compared with a measurement, so those and their trends with composition are unchecked. We found no sound measured energy of a peroxide of In, Ga or Zn. In crystals, the enthalpies of making Li₂O₂, SrO₂ and BaO₂ from their metals' oxides and O₂ were compared with measured ones, at 298 K and with r²SCAN's harmonic modes. HSE06's were too high by 0.29 eV for each added O (a root mean square; 49% of their size), which misses our bar of 0.2 eV, DD-PBE0's by 49%, HISS's by 41% and r²SCAN's by 27%. HSE06's changes between metals were off by 17% of the measured changes, within our bar of 50%. In crystalline β-Ga₂O₃ a spin resonance is put down to a hole that traps itself on one O, though that is disputed. r²SCAN's search found none there, which is a miss. HSE06's direct relaxation was added after that, and so doesn't count, but traps one, with its level 0.14 eV (3% of the gap) over the valence edge. HSE06's gap of amorphous InGaZnO₄ is 21% under measured ones, and DD-PBE0's and HISS's are 8 to 9% over.", "cell": {"atoms": "Ga48 Zn24 O96", "side_Å": 12.83, "film's_density_g/cm³": 5.08}, "site": "cell 1, site 138, an O that was chosen for having the largest share of its cell's highest filled level in r²SCAN", "that_O_in_the_perfect_film": {"its_metals_(and_how_many_O_each_has)": "Ga at 1.82 Å (4 O), Zn at 1.90 Å (4 O), Zn at 1.93 Å (4 O)", "Bader_charge_e": -1.3, "electron's_potential_energy_over_the_mean_at_O_eV": 0.55, "atoms_within_3.5_Å_of_it_xyz": "O 0.00 0.00 0.00; Ga 0.94 0.59 1.45; Zn -0.75 1.54 -0.84; Zn 0.55 -1.59 -0.94; O -0.23 -1.30 2.43; O -0.42 1.33 2.49; Ga -1.61 -0.11 2.43; O 1.71 -0.83 -2.29; O -0.87 0.97 -2.71; O 2.35 -0.47 2.09; O 2.16 2.00 1.32; O 0.51 3.04 -1.02; O 1.67 -2.84 0.12; O -1.75 2.85 0.27; O -0.84 -3.07 -1.32; O -3.14 -0.23 1.41"}, "cell's_gap_eV": {"r²SCAN": 2.09, "HSE06": 3.31, "DD-PBE0": 4.66, "HISS": 4.27, "HSE06, relaxed": 3.34}, "calculated_static_permittivity_in_the_correction": 10.4, "charges": [{"charge": "+2", "starting_structures": "51, of which 5 shared their charge with a band, or had no bond to hold it", "it_is": "a peroxide ion", "bonds": ["O–O at 1.486 Å"], "its_anions": [{"atom": "O", "its_metals_(and_how_many_O_each_has)": "Zn at 1.96 Å (5 O), Ga at 2.02 Å (5 O)", "Bader_charge_e": -0.68}, {"atom": "O", "its_metals_(and_how_many_O_each_has)": "Ga at 1.88 Å (4 O), Zn at 2.01 Å (4 O), Zn at 2.45 Å (5 O)", "Bader_charge_e": -0.75}], "from_the_chosen_site_Å": 0.41, "film's_change": {"furthest_move": "O by 2.82 Å", "move_over_0.5_Å": "2 O and 1 Ga", "bonds_broken": "2 Ga–O and 2 Zn–O", "bonds_made": "1 Ga–O and 1 Zn–O"}, "atoms_within_3.5_Å_xyz": "O -0.73 0.10 0.05; O 0.73 -0.10 -0.05; Zn -0.57 1.77 -0.97; Ga 1.47 0.73 1.47; Zn 1.11 -1.71 -1.18; Ga -1.33 -0.21 1.95; O 0.01 1.04 2.49; O -1.06 -2.12 1.37; O -0.49 1.07 -2.77; O 0.88 3.06 -0.96; O -0.38 -2.97 -1.47; O -3.07 -0.13 1.35; O 2.20 -0.79 -2.41; O 2.45 -0.61 2.24; O -1.41 3.07 0.23; Ga -1.75 -2.89 -0.23", "its_own_atoms'_wavenumbers_cm⁻¹": [884, 583, 501, 338, 265, 210], "formation_energy_eV": {"r²SCAN": 4.58, "HSE06": 5.1, "DD-PBE0": 6.25, "HISS": 5.98, "HSE06, relaxed": 5.13}, "of_which_the_images'_correction_in_r²SCAN_eV": 0.55}, {"charge": "+1", "starting_structures": "12, of which 10 spread the hole over many atoms", "atoms_with_at_least_0.1_of_the_hole's_spin": [{"atom": "O", "its_metals_(and_how_many_O_each_has)": "Ga at 1.87 Å (5 O), Zn at 1.93 Å (4 O), Zn at 1.98 Å (4 O)", "Bader_charge_e": -1.07, "spin": 0.38}, {"atom": "O", "its_metals_(and_how_many_O_each_has)": "Ga at 1.85 Å (4 O), Ga at 1.86 Å (5 O), Ga at 2.30 Å (5 O)", "Bader_charge_e": -1.17, "spin": 0.27, "from_the_first_Å": 2.45}, {"atom": "O", "its_metals_(and_how_many_O_each_has)": "Ga at 1.83 Å (4 O), Zn at 1.89 Å (4 O), Zn at 1.95 Å (4 O)", "Bader_charge_e": -1.22, "spin": 0.1, "from_the_first_Å": 3.15}], "from_the_chosen_site_Å": 0.06, "film's_change": {"furthest_move": "O by 0.38 Å", "bonds_broken": "1 Zn–O"}, "atoms_within_3.5_Å_xyz": "O 0.00 0.00 0.00; Ga 0.91 0.57 1.53; Zn -0.87 1.53 -0.80; Zn 0.49 -1.65 -0.99; O -0.36 -1.27 2.07; O -0.47 1.32 2.52; O 1.63 -0.79 -2.29; Ga -1.71 -0.07 2.44; O -0.93 0.96 -2.67; O 0.45 2.97 -0.95; O 2.26 -0.50 2.20; O 2.13 1.97 1.35; O 1.60 -2.85 0.11; O -1.81 2.84 0.30; O -0.92 -3.04 -1.32", "formation_energy_eV": {"r²SCAN": 2.27, "HSE06": 2.94, "DD-PBE0": 3.6, "HISS": 3.57, "HSE06, relaxed": 2.85}, "of_which_the_images'_correction_in_r²SCAN_eV": 0.13, "the_hole_as_it_relaxed_in_HSE06_directly,_with_that_method's_lengths_and_spins": {"atoms_with_at_least_0.1_of_the_hole's_spin": [{"atom": "O", "its_metals_(and_how_many_O_each_has)": "Ga at 1.89 Å (5 O), Zn at 2.01 Å (4 O), Zn at 2.02 Å (4 O)", "spin": 0.54}, {"atom": "O", "its_metals_(and_how_many_O_each_has)": "Ga at 1.85 Å (4 O), Ga at 1.89 Å (5 O), Ga at 2.29 Å (5 O)", "spin": 0.34, "from_the_first_Å": 2.26}], "from_the_chosen_site_Å": 0.09, "from_the_other_charges'_forms_Å": {"+2": 0.5}, "film's_change": {"furthest_move": "O by 0.55 Å", "move_over_0.5_Å": "1 O", "bonds_broken": "1 Zn–O"}, "formation_energy_eV": {"HSE06, relaxed": 2.85}}}], "between_the_charges'_forms_in_r²SCAN_Å": {"+2 and +1": 0.5}, "levels_from_the_conduction_edge_eV": {"(+2/0)": {"r²SCAN": -2.29, "HSE06": -2.55, "DD-PBE0": -3.13, "HISS": -2.99, "HSE06, relaxed": -2.56}, "(+2/+1)": {"r²SCAN": -2.32, "HSE06": -2.16, "DD-PBE0": -2.65, "HISS": -2.41, "HSE06, relaxed": -2.28}, "(+1/0)": {"r²SCAN": -2.27, "HSE06": -2.94, "DD-PBE0": -3.6, "HISS": -3.57, "HSE06, relaxed": -2.85}}, "those_levels_over_the_valence_edge_eV": {"(+2/0)": {"r²SCAN": -0.2, "HSE06": 0.76, "DD-PBE0": 1.53, "HISS": 1.27, "HSE06, relaxed": 0.78}, "(+2/+1)": {"r²SCAN": -0.23, "HSE06": 1.15, "DD-PBE0": 2.01, "HISS": 1.86, "HSE06, relaxed": 1.07}, "(+1/0)": {"r²SCAN": -0.17, "HSE06": 0.36, "DD-PBE0": 1.05, "HISS": 0.69, "HSE06, relaxed": 0.49}}, "correlation_energy_U,_the_second_electron's_level_less_the_first's_eV": {"r²SCAN": 0.05, "HSE06": -0.78, "DD-PBE0": -0.96, "HISS": -1.16, "HSE06, relaxed": -0.57}, "repeats": [{"method": "r²SCAN in VASP 6.6.1, with its usual PAW potentials (In_d, Ga_d, Zn and O), at 600 eV and at the same k-point and structures. Where a filled level lies within 0.5 eV of the conduction edge, the lower of a singlet and a triplet is taken. A charged cell's PBEsol start warns of BRMIX, as it begins from neutral atoms. The gases, the alignment, the gap and the edge are VASP's own, the last two from a run at Γ alone.", "cell's_gap_eV": 2.06, "formation_energy_by_charge_eV": {"+2": 4.6}}], "notes": ["In r²SCAN the level (+2/0) is under the valence edge, so that charge's holes would rather be in the band.", "In r²SCAN the level (+2/+1) is under the valence edge, so that charge's holes would rather be in the band.", "In r²SCAN the level (+1/0) is under the valence edge, so that charge's holes would rather be in the band."], "note_on_the_runs": "A run of rough relaxations has up to four, with the time of all and the steps of the longest.", "run_times": ["rough r²SCAN relaxations of a search, in our DFT code, 34 runs (168 atoms): 110 to 1,482 s each on 4 vCPUs (AMD EPYC, AMD EPYC 9755, Intel Xeon).", "relaxations with a learned potential, and not DFT (168 atoms): 6 s on one shared H100.", "r²SCAN relaxation and single point, in our DFT code, 4 runs (168 atoms): 276 to 505 s each on 8 vCPUs (AMD EPYC, Intel Xeon).", "single points in HSE06, DD-PBE0, HISS, with the search for lower states, in our DFT code, 3 runs (168 atoms): 37 to 114 s each on one H100.", "HSE06 relaxation and single point, in our DFT code, 4 runs (168 atoms): 21 to 51 s each on one H100.", "r²SCAN force constants by finite differences, in our DFT code, 2 runs (168 atoms): 237 to 254 s each on 8 vCPUs (AMD EPYC).", "r²SCAN relaxation and single point, in our DFT code (168 atoms): 11 s on one H200.", "rough r²SCAN relaxations of a search, in our DFT code (168 atoms): 7 s on one H200.", "single points in HSE06, DD-PBE0, HISS, with the search for lower states, in our DFT code (168 atoms): 36 s on one H200.", "HSE06 relaxation and single point, in our DFT code (168 atoms): 18 s on one H200.", "single points in r²SCAN, HSE06, DD-PBE0, HISS, with the search for lower states, in our DFT code (168 atoms): 130 s on one H200.", "single points in HSE06, with the search for lower states, in our DFT code (168 atoms): 34 s on one H200."]}